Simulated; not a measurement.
{"series": "Films of Cu2Sb (space group P4/nmm) with diffuse faces", "what_changes": "the face and the current's direction", "about": "These values are gathered from the members' own records, and the series may have further members that aren't given here. A pair of members is compared in the methods that have both. The methods disagree on it if two put it in opposite orders, each by more than any stated margin, and it's otherwise too close to tell if one is within that margin. Signs are counted likewise. A percentage is null where the mean size is within the margin. Agreement between methods doesn't show that they're right.", "quantities": [{"quantity": "the resistivity at 10 nm and 295 K, in µΩ cm", "methods_and_checks": ["Plane-wave PAW DFT, on perfect crystals, each at its functional's own 0 K lattice. Each film or square line is a flawless single crystal at 295 K, with the bulk's bands, and with walls that are assumed to scatter every electron diffusely. Grain boundaries, liners, surface states and confinement are left out, so the narrowest widths only show that model's limit. It's solved in the relaxation-time approximation, in which each state takes the transport time of the nearest patch of the Fermi surface in the bulk's full Boltzmann solution for scattering by phonons. A mean is over 192 evenly spread orientations, as for long grains in series. This model passed its lab check on elemental metals' films. With diffuse faces the main method differed from 16 measured rises in resistivity of thin single-crystal films, of 6 elemental metals and nearly all from one laboratory, by 39% on average (12 too low), where our limit for passing is 50%, and gave about half of the one magnet's. It differed from 12 less certain values by a factor of 1.5 on average. An earlier study of this model missed a stricter limit on more films. Lines are unchecked. No compound has a firm check. The indices count a conventional cell whose a, b and c are 4.00, 4.00 and 6.05 Å."], "members": [{"member": "(001), with the current along [100]", "r²SCAN": 12.9, "PBEsol": 12.5, "RPBE": 16.0, "r²SCAN with spin–orbit coupling": 13.3}, {"member": "(001), with the current at right angles to [100]", "r²SCAN": 12.9, "PBEsol": 12.5, "RPBE": 16.0, "r²SCAN with spin–orbit coupling": 13.3}, {"member": "(100), with the current along [010]", "r²SCAN": 14.4, "PBEsol": 14.1, "RPBE": 17.4, "r²SCAN with spin–orbit coupling": 14.9}, {"member": "(100), with the current at right angles to [010]", "r²SCAN": 19.3, "PBEsol": 17.4, "RPBE": 20.7, "r²SCAN with spin–orbit coupling": 20.7}, {"member": "(110), with the current along [1-10]", "r²SCAN": 13.3, "PBEsol": 12.9, "RPBE": 16.4, "r²SCAN with spin–orbit coupling": 13.7}, {"member": "(110), with the current at right angles to [1-10]", "r²SCAN": 19.3, "PBEsol": 17.1, "RPBE": 20.2, "r²SCAN with spin–orbit coupling": 20.6}, {"member": "(101), with the current along [010]", "r²SCAN": 14.0, "PBEsol": 13.7, "RPBE": 17.0, "r²SCAN with spin–orbit coupling": 14.5}, {"member": "(101), with the current at right angles to [010]", "r²SCAN": 16.3, "PBEsol": 14.9, "RPBE": 18.3, "r²SCAN with spin–orbit coupling": 17.4}, {"member": "(111), with the current along [1-10]", "r²SCAN": 13.5, "PBEsol": 13.2, "RPBE": 16.7, "r²SCAN with spin–orbit coupling": 14.0}, {"member": "(111), with the current at right angles to [1-10]", "r²SCAN": 17.1, "PBEsol": 15.6, "RPBE": 19.1, "r²SCAN with spin–orbit coupling": 18.3}], "agreement": {"margin": 0.2, "all methods": {"on_each_member's_sign": {"agree": 10, "disagree": 0}, "on_each_pair's_order": {"agree": 42, "disagree": 0, "too_close_to_tell": 3}}, "PBEsol against r²SCAN": {"on_each_member's_sign": {"agree": 10, "disagree": 0}, "on_each_pair's_order": {"agree": 42, "disagree": 0, "too_close_to_tell": 3}, "mean_difference": -0.91, "mean_absolute_difference_as_percent_of_the_mean_size": 5.9, "mean_absolute_difference_in_changes_between_members_as_percent_of_their_mean_size": 28.6}, "RPBE against r²SCAN": {"on_each_member's_sign": {"agree": 10, "disagree": 0}, "on_each_pair's_order": {"agree": 42, "disagree": 0, "too_close_to_tell": 3}, "mean_difference": 2.48, "mean_absolute_difference_as_percent_of_the_mean_size": 16.2, "mean_absolute_difference_in_changes_between_members_as_percent_of_their_mean_size": 31.8}, "r²SCAN with spin–orbit coupling against r²SCAN": {"on_each_member's_sign": {"agree": 10, "disagree": 0}, "on_each_pair's_order": {"agree": 42, "disagree": 0, "too_close_to_tell": 3}, "mean_difference": 0.77, "mean_absolute_difference_as_percent_of_the_mean_size": 5.0, "mean_absolute_difference_in_changes_between_members_as_percent_of_their_mean_size": 16.2}}}]}